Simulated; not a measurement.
{"title": "Diffusion of Cr through IrAl, by Al vacancies", "series": ["Cr in intermetallic compounds, on a host atom's site", "Guests in IrAl, on the Al site"], "method": "Plane-wave PAW DFT in our DFT code, in a neutral periodic cell of the ideal crystal, of fixed size, at 0 K, with no zero-point energy or spin–orbit coupling. The learned potential PET-OMat-S 1.0 proposed starting structures, and gives none of the values. r²SCAN relaxed them with quicker settings: a 2×2×2 k-mesh, a smearing of 0.2 eV, coarser grids, larger cores for a host's late metals, and plane waves that fade out around 390 eV. r²SCAN's energies are single points at those structures, on a 5×5×5 mesh (interpolated from a coarser one) with that cutoff at 570 eV and a search for lower electronic and magnetic states, and are extrapolated from a smearing of 0.1 eV to none. PBEsol, RPBE and optB86b-vdW gave single points on the coarse mesh, with spin only where r²SCAN has moments and with those structures stretched to each one's own lattice, and take r²SCAN's correction for the mesh.", "search": "The potential found 13 forms and tried 63 paths between them. r²SCAN then made 13 relaxations, screened the saddles that could matter by single points, and made 3 climbing-image elastic bands, from bent starts. No saddle's vibrations were calculated. The search allows one vacancy, within 5.4 Å of the guest, and at most one host atom on a wrong site, so it leaves out clusters of vacancies. This is diffusion through the perfect lattice, while in a real film grain boundaries are often much faster.", "definitions": "The migration barrier is the highest saddle of the lowest path found on which the guest can travel without end, over the defect's lowest form. The pair has to travel as a whole, so the vacancy must also get round the guest, or leave it and come back. A binding energy is positive where the two attract. The activation energies are the highest saddle over the lone guest on its site, with and without the cost of making the vacancy, and hold at low temperature while few guests are paired. But where a vacancy costs less than the binding energy, most guests on these sites are paired in equilibrium, so the one with equilibrium vacancies counts from the pair, and equals the migration barrier. Clusters aren't allowed for. A guest that prefers another sort of site has to pay that difference too. A removed host atom joins its own pure element (face-centred cubic Ir; face-centred cubic Al), so energies for different sites aren't for one equilibrium. A relaxation volume is by how much the defect would swell a free crystal, and directions are on the conventional cell's three axes.", "known_errors": "Against measurements, the main method's activation energies with equilibrium vacancies, taken at a pure element's chemical potential or midway between the two and not at these records' narrower limits, were 51% off on average (2.25 eV, and at worst 101% too high, for Mo in MoSi₂) for 10 cases in TiC, ZrC, NbC, NiAl, MoSi₂, TiSi₂, CoSi₂ and TiN, and 9 were too high. That misses our mark for the values. The other functionals erred alike. The cell's size and the search's limits explain a part. The rest, which wasn't tested, is probably that real samples are off stoichiometry, and diffuse by clusters of defects or along boundaries. So diffusion in a real film may be many decades faster. The barrier wasn't checked apart from the other terms. In tests, a final mesh 1.6 times as dense moved 9 barriers by 0.01 eV on average (0.4% of their size, and 0.03 eV at most), and 21 vacancies' formation energies by 0.03 eV on average (1.4% of their size, and 0.13 eV at most). Cells of twice the size moved 14 barriers by 0.09 eV on average (3.0% of their size, and 0.39 eV at most), and 12 vacancies' formation energies by 0.07 eV on average (2.3% of their size, and 0.29 eV at most). VASP in our DFT code's place moved 7 barriers by 0.01 eV on average (0.3% of their size, and 0.02 eV at most), and 4 vacancies' formation energies by 0.01 eV on average (0.3% of their size, and 0.02 eV at most). The search can miss a lower path or form. Of 53 routes that a test searched again, twice as hard and with other potentials, 4 ended with a saddle or a resting form over 0.1 eV lower, and 2 with one that much higher, by up to 23% of the barrier. Binding energies are less sure in proportion. The denser mesh moved 7 of them by 0.03 eV on average (9% of their size, and 0.06 eV at most), and the larger cells moved 10 by 0.04 eV (10%, and 0.14 eV at most).", "host": {"name": "IrAl", "structure": "CsCl type", "space_group": "Pm-3m (221)", "r²SCAN lattice constants, Å": [2.994, 2.994, 2.994], "r²SCAN bulk modulus, GPa": 250, "supercell": "108 sites, at least 12.7 Å from their images", "formation energy, eV per atom": {"r²SCAN": -1.04, "PBEsol": -0.93, "RPBE": -0.92, "optB86b-vdW": -0.93}, "r²SCAN mean Bader charges, e": {"Ir": -2.33, "Al": 2.33}}, "values": {"migration barrier, eV": {"r²SCAN": 3.48, "PBEsol": 3.47, "RPBE": 3.12, "optB86b-vdW": 3.25}, "vacancy's formation energy, eV": {"against pure Al": {"r²SCAN": 1.37, "PBEsol": 1.52, "RPBE": 1.24, "optB86b-vdW": 1.32}}, "binding energy of the lowest pair, eV": {"r²SCAN": -0.08, "PBEsol": -0.06, "RPBE": -0.08, "optB86b-vdW": -0.09}, "activation energy at a fixed concentration of vacancies, eV": {"r²SCAN": 3.56, "PBEsol": 3.53, "RPBE": 3.2, "optB86b-vdW": 3.34}, "r²SCAN binding energy of a pair 5.19 Å apart, eV": -0.08, "the path's highest hop that moves the guest": {"in which": "the guest moves 2.9 Å", "its top over the lowest pair, eV": {"r²SCAN": 3.48, "PBEsol": 3.47, "RPBE": 3.12, "optB86b-vdW": 3.25}}, "directions": "That barrier is for travel in all three dimensions.", "agreement": "r²SCAN, PBEsol, RPBE and optB86b-vdW put the migration barrier from 3.12 to 3.48 eV, a spread of 10% of r²SCAN's value."}, "rates": {"about": "Each is log₁₀ of a rate in s⁻¹, as ν exp(−E/kT) with that functional's energy. ν is 6 THz, the frequency in a sine-shaped well of the limiting hop's r²SCAN height, length and mass. That leaves out the entropy and the number of equivalent hops, which can add two or more decades, and an error of 0.1 eV is 0.75 decades at 400 °C.", "one pair's passages over the highest saddle": {"100 °C": {"r²SCAN": -34.3, "PBEsol": -34.1, "RPBE": -29.3, "optB86b-vdW": -31.2}, "400 °C": {"r²SCAN": -13.3, "PBEsol": -13.2, "RPBE": -10.6, "optB86b-vdW": -11.6}, "800 °C": {"r²SCAN": -3.6, "PBEsol": -3.5, "RPBE": -1.9, "optB86b-vdW": -2.5}}}, "the lowest form, in r²SCAN": {"form": "The guest is on a site of Al, 0.03 Å from its centre. Empty site: Al (5.2 Å from the guest).", "guest's nearest atoms' distances, Å": {"Ir": [2.59, 2.62, 2.62, 2.62, 2.63, 2.63, 2.63, 2.64], "Al": [2.96, 2.96, 2.96, 2.99, 2.99, 2.99]}, "guest's Bader charge, e": 1.05, "guest's Bader volume, Å³": 9.0, "guest's moment, μB": 2.88, "relaxation volume, Å³": -6.1, "atoms around the guest (x y z from it, Å)": "Ir -1.49 1.49 1.49; Ir -1.50 1.50 -1.53; Ir 1.53 1.50 1.50; Ir -1.50 -1.53 1.50; Ir 1.53 -1.53 1.50; Ir -1.49 -1.53 -1.53; Ir 1.53 1.50 -1.53; Ir 1.52 -1.52 -1.53; Al -2.96 0.00 0.00; Al 0.00 2.96 0.00; Al 0.00 0.00 2.96; Al 2.99 -0.01 -0.02; Al 0.01 -2.99 -0.02; Al 0.02 -0.01 -2.99"}, "the highest saddle, in r²SCAN": {"on a hop in which": "the guest moves 2.9 Å", "guest's nearest atoms' distances, Å": {"Ir": [2.38, 2.38, 2.39, 2.39]}, "guest's Bader charge, e": 0.96, "guest's Bader volume, Å³": 11.5, "guest's moment, μB": 3.15, "relaxation volume, Å³": 2.6, "atoms around the guest (x y z from it, Å)": "Ir 0.00 -1.69 -1.68; Ir 0.00 -1.69 1.68; Ir 0.00 1.70 -1.68; Ir 0.00 1.69 1.68; Al -1.48 0.00 -2.94; Al 1.48 0.00 -2.94; Al -1.48 0.00 2.95; Al 1.48 0.00 2.95; Al 1.49 -2.95 0.00; Al -1.49 -2.95 0.00; Al 1.49 2.96 0.00; Al -1.49 2.96 0.00"}, "path": {"about": "Energies here are r²SCAN's with the quicker settings, over form A, which is the lowest with the final ones. These hops can be repeated without end, and each round advances the guest by 2.12 Å along [1 1 0] on average.", "forms": {"A": {"energy, eV": 0.0, "form": "The guest is on a site of Al, 0.03 Å from its centre. Empty site: Al (5.2 Å from the guest)."}, "B": {"energy, eV": 0.01, "form": "The guest is on a site of Al, 0.02 Å from its centre. Empty site: Al (4.2 Å from the guest)."}, "C": {"energy, eV": 0.16, "form": "The guest is on a site of Al, 0.04 Å from its centre. Empty site: Al (2.9 Å from the guest)."}}, "hops": [{"from": "A", "to": "B", "in which": "an atom of Al moves 2.87 Å", "top, eV": 2.49}, {"from": "B", "to": "C", "in which": "an atom of Al moves 2.86 Å", "top, eV": 2.4}, {"from": "C", "to": "C", "in which": "the guest moves 2.9 Å", "top, eV": 3.47}, {"from": "C", "to": "B", "in which": "an atom of Al moves 2.86 Å", "top, eV": 2.4}, {"from": "B", "to": "A", "in which": "an atom of Al moves 2.87 Å", "top, eV": 2.49}]}, "notes_on_the_results": {"doubts": ["In r²SCAN this ideal crystal would gain by forming vacancies at any chemical potentials, so a real one probably differs from it, and nothing is given for an equilibrium."]}, "run_times": ["r²SCAN relaxation of the perfect supercell, in our DFT code (108 atoms): 48 s on 16 vCPUs (AMD EPYC).", "r²SCAN single points at the full cutoff, on the fine mesh with a search for lower electronic states, and on the coarse mesh, in our DFT code, 6 runs (107 to 108 atoms): 35 to 39 s each on one H100.", "single points in PBEsol, RPBE, optB86b-vdW, in our DFT code, 4 runs (107 to 108 atoms): 11 to 72 s each on one H100.", "relaxations of a reference crystal or molecule in each functional, in our DFT code, 8 runs (1 to 2 atoms): 6 to 27 s each on 8 vCPUs (AMD EPYC, AMD EPYC 9755).", "a search for forms and paths with the learned potential PET-OMat-S 1.0, which only proposes structures (107 atoms): 760 s on 8 vCPUs (AMD EPYC).", "a stretch of the search for the lowest path, which is many r²SCAN relaxations and elastic bands, in our DFT code (107 atoms): 148 s on one H100.", "a search for single sites' forms with the learned potential PET-OMat-S 1.0, which only proposes structures, 2 runs (107 to 108 atoms): 32 to 178 s each on 4 vCPUs (Intel Xeon).", "r²SCAN relaxations of one site, in our DFT code, 2 runs (107 to 108 atoms): 69 to 161 s each on 8 vCPUs (AMD EPYC, AMD EPYC 9755)."]}